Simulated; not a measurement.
{"formula": "MgPd5Au6", "space_group": "Immm", "property": "Mössbauer parameters", "of": {"nucleus": "197Au"}, "method": {"name": "r²SCAN", "program": "dft", "known_error": "Those of linear gold(I) were 11 to 38% too small, and those of square-planar gold(III) up to 1.9 mm/s off, most of all where the measured one is near zero."}, "notes": ["Spin–orbit coupling is left out, which can move the gradients at and beside Au. In our tests it moved some heavy elements' by next to nothing, and Bi's in Bi₂Se₃ by over half.", "Where the asymmetry is near 1, the signs and Vzz's axis say little."], "structure": {"cell": {"a": 4.08, "b": 7.859, "c": 12.174}, "sites": [["Mg", "2a", 0, 0, 0], ["Pd", "2d", 0.5, 0, 0.5], ["Pd", "4i", 0, 0, 0.331], ["Pd", "4j", 0.5, 0, 0.1608], ["Au", "4h", 0, 0.2455, 0.5], ["Au", "8l", 0, 0.252, 0.167]], "relaxed_in": "r²SCAN", "starting_structure": "a calculated one from the Alexandria database"}, "values": {"sites": {"Au1": {"isomer_shift_mm_per_s": null, "quadrupole_splitting_mm_per_s": 0.67, "Vzz_1e21_V_per_m2": 5.56, "asymmetry": 0.96, "Vzz_axis": "along a"}, "Au2": {"isomer_shift_mm_per_s": null, "quadrupole_splitting_mm_per_s": 0.72, "Vzz_1e21_V_per_m2": 6.81, "asymmetry": 0.11, "Vzz_axis": "along its bonds to Mg and Pd"}}}, "ground_state": {"method": "r²SCAN", "program": "dft", "energy_above_hull_meV_per_atom": 2, "magnetic_order": "none"}, "notes_on_the_results": {"notes": ["The parameters are for atoms at rest. Velocities are for the γ ray of 77.3 keV. The splitting has the sign of eQVzz, for the ground level's tabulated quadrupole moment Q of +547 mb (Stone, IAEA, INDC(NDS)-0833, 2021). A site's number counts its element's sites in the structure's order.", "At Au1 the isomer shift comes out as +1.00 mm/s.", "At Au2 the isomer shift comes out as +0.74 mm/s.", "By Löwdin's projections in the DFT code, Au1's d orbitals hold 9.76 electrons, and dxy + dx²−y² − (dxz + dyz)/2 − dz² is 0.00, with z along the axis of Vzz; Au2's d orbitals hold 9.75 electrons, and dxy + dx²−y² − (dxz + dyz)/2 − dz² is −0.01, with z along the axis of Vzz. These counts move charge from anions to cations, so they compare only between sites with like neighbours, and to about 0.03 electron. A positive imbalance makes Vzz more positive, but uneven p orbitals, which aren't counted, often outweigh it.", "The isomer shift is against a source in Pt, from the density at the nucleus by a straight line that is fitted to the measured shifts of 12 sites. It misses those by nearly a fifth of their range, so the shift isn't given as a value."]}, "run_times": {"this_property": ["r²SCAN single point with electric field gradients (12 atoms, 1,080 k-points): 2.7 min on 4 vCPUs (Intel Xeon).", "r²SCAN single point with electric field gradients on a coarser k-mesh as a check (12 atoms, 432 k-points): 42 s on 4 vCPUs (Intel Xeon).", "r²SCAN single point (12 atoms, 432 k-points): 2.1 min on 4 vCPUs (Intel Xeon).", "Together these used 22 vCPU-minutes."]}}